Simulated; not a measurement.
{"formula": "NaLiTa2Se4", "space_group": "P-3m1", "property": "band gap", "method": {"name": "HSE06, without phonons or spin–orbit coupling, but for the values that name the coupling", "program": "dft", "known_error": "In our tests on 27 semiconductors to which it gave under 1 eV, HSE06 missed the measured gap by 0.2 eV on average."}, "notes": ["HSE06's band edges were sought on its k-mesh, at points where the ground state's bands lie at or near their edges, and where its own levels pointed to a narrower gap. So a place that symmetry doesn't fix is usually taken from those bands, and is only rough.", "The change that spin–orbit coupling makes to the gap is from HSE06 made self-consistent with it.", "Coordinates of k are in the reciprocal axes of the conventional cell."], "structure": {"cell": {"a": 3.52, "c": 14.232}, "sites": [["Na", "1a", 0, 0, 0], ["Li", "1b", 0, 0, 0.5], ["Ta", "2c", 0, 0, 0.2623], ["Se", "2d", "1/3", "2/3", 0.1466], ["Se", "2d", "1/3", "2/3", 0.3784]], "relaxed_in": "r²SCAN", "starting_structure": "a calculated one from the Open Quantum Materials Database"}, "values": {"band_gap_eV": 0.94, "gap_type": "indirect", "valence_top_at": "Γ", "conduction_bottom_at": "near k = (0.17, 0.17, 0)", "least_direct_gap_eV": 1.73, "least_direct_gap_at": "H", "band_gap_with_spin_orbit_eV": 0.91, "least_direct_gap_with_spin_orbit_eV": 1.5}, "ground_state": {"method": "r²SCAN", "program": "dft", "energy_above_hull_meV_per_atom": 1, "band_gap_eV": 0.72, "band_gap_with_spin_orbit_eV": 0.69, "magnetic_order": "none"}, "run_times": {"this_property": ["HSE06 single point with band energies, 2 runs (8 atoms): 11 s (36 k-points, bands at 1 k-point) and 27 s (144 k-points, bands at 3 k-points) on 16 vCPUs (AMD EPYC).", "HSE06 single point (8 atoms, 144 k-points): 13 s on 16 vCPUs (AMD EPYC).", "HSE06+SOC single point with band energies (8 atoms, 36 k-points, bands at 1 k-point): 41 s on 16 vCPUs (AMD EPYC).", "Together these used 25 vCPU-minutes."]}}